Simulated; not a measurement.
{"formula": "Yb6NpO12", "space_group": "R-3", "property": "band gap", "method": {"name": "HSE06, without phonons or spin–orbit coupling", "program": "dft", "known_error": "We have no test on such magnets, and in our tests on four magnetic dioxides of actinides HSE06 missed the measured gap by 0.3 eV on average."}, "notes": ["The least direct gap is taken within one spin.", "HSE06's band edges were sought on its k-mesh, at points where the ground state's bands lie at or near their edges, and where its own levels pointed to a narrower gap. So a place that symmetry doesn't fix is usually taken from those bands, and is only rough.", "Spin–orbit coupling, which is left out, splits a partly filled f shell, and may change this gap markedly.", "Coordinates of k are in the reciprocal axes of the conventional cell.", "The remaining notes are on the crystal's structure and ground state.", "r²SCAN binds trivalent Yb too weakly, by about 0.6 eV for each Yb atom beyond its usual error, and divalent YbCl₂ by 0.4, in our tests against measurement. It also puts Yb's filled 4f levels too high, which narrows the gap of a compound of divalent Yb or closes it.", "A partly filled 5f shell has several states in r²SCAN, and a calculation can end in one that is up to 0.1 eV per atom above the lowest, with another gap and another ranking of the magnetic orders.", "The ground state's moments on neptunium are the spins alone, without the orbital moments that spin–orbit coupling brings. The real moments on neptunium, and their order, may be quite different, or they may vanish.", "r²SCAN puts the filled 5f levels of neptunium too high and the empty ones too low, so the real gap may be much wider than r²SCAN's, as it was by 1.5 to 2 eV in our tests of three dioxides.", "r²SCAN can choose the wrong magnetic order, or give one to a crystal that really has none."], "caution": "Some of these results are doubtful; see the notes after them.", "structure": {"cell": {"a": 9.759, "c": 9.226}, "sites": [["Yb", "18f", 0.0387, 0.2518, 0.6429], ["Np", "3a", 0, 0, 0], ["O", "18f", 0.03, 0.2205, 0.3978], ["O", "18f", 0.0372, 0.1976, 0.886]], "relaxed_in": "r²SCAN", "starting_structure": "a guess, made by putting other elements into another crystal's structure, and relaxing or resizing it with learned potentials"}, "values": {"band_gap_eV": 3.64, "gap_type": "indirect, but nearly direct", "valence_top_at": "near k = (0.15, 0.32, 0.07)", "conduction_bottom_at": "zone-boundary point k = (0.5, 0.5, 0)", "least_direct_gap_eV": 3.66, "least_direct_gap_at": "near k = (0.15, 0.32, 0.07)", "band_gap_with_spin_orbit_eV": null}, "ground_state": {"method": "r²SCAN", "program": "dft", "energy_above_hull_meV_per_atom": 0, "band_gap_eV": 0.65, "band_gap_with_spin_orbit_eV": 0.53, "magnetic_order": "ferromagnetic", "kind_of_order_is_decided_in_this_method": false}, "notes_on_the_results": {"notes": ["Both edges belong to the minority spin.", "The moments change markedly in HSE06: one on Np is 1.03 μB and has turned over, against 1.02 μB in r²SCAN.", "HSE06 with spin–orbit coupling isn't set up here for magnets. The change that the coupling makes in r²SCAN would leave a gap of 3.52 eV, but what it does to this partly filled shell there needn't hold in HSE06.", "The remaining notes are on the crystal's structure and ground state.", "The magnetic order is undecided, since the lowest states are too close to rank with confidence."]}, "run_times": {"this_property": ["HSE06 single point with band energies, 2 runs (19 atoms, 54 k-points, bands at 4 k-points, spin-polarised): 17 to 24 min each on 16 vCPUs (Intel Xeon).", "PBEsol+U single point, 6 runs (19 atoms, 3×3×3 k-mesh, spin-polarised): 65 s to 20 min each on 4 vCPUs (Intel Xeon), summing to 61 min.", "PBEsol+U search for the lowest filling of the orbitals (19 atoms, 3×3×3 k-mesh, spin-polarised, light settings): 3.0 min on 4 vCPUs (Intel Xeon).", "Together these used 15 vCPU-hours."]}}